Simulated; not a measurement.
{"formula": "SbO2", "space_group": "Pna2_1", "property": "effective masses", "method": {"name": "r²SCAN without spin–orbit coupling or phonons, as the bare bands' conductivity masses, averaged over each edge's carriers at 300 K", "program": "The DFT code and BoltzTraP2 26.3.1", "known_error": "We have no test on bands as narrow as its holes', whose masses depend strongly on the functional, and whose real carriers often hop as small polarons, while in our tests the electrons' masses of 12 semiconductors were 8% off HSE06's."}, "notes": ["A carrier's mass is the harmonic mean over directions.", "The distance to the next band is the least at one k-point, among the states within 0.1 eV of the edge.", "Coordinates of k are in the reciprocal axes of the conventional cell.", "The remaining notes are on the crystal's structure and ground state.", "The gap in r²SCAN is typically 20 to 30% too narrow, by our tests."], "values": {"electron_mass_mₑ": 0.82, "electron_masses_by_direction_mₑ": {"along a": 0.52, "along b": 0.76, "along c": 2.3}, "electron_density_of_states_mass_mₑ": 1.4, "effective_density_of_conduction_states_at_300_K_per_cm3": 3.9e+19, "conduction_bottom_at": "near k = (0, 0, 0.34)", "distance_to_the_next_conduction_band_eV": 0.0, "hole_mass_mₑ": 3.1, "hole_masses_by_direction_mₑ": {"along a": 1.7, "along b": 4.9, "along c": 5.9}, "hole_density_of_states_mass_mₑ": 3.1, "effective_density_of_valence_states_at_300_K_per_cm3": 1.4e+20, "valence_top_at": "Γ", "distance_to_the_next_valence_band_eV": 0.0}, "structure": {"cell": {"a": 5.458, "b": 4.839, "c": 11.852}, "sites": [["Sb", "4a", 0.0228, 0.0378, 0], ["Sb", "4a", 0.1303, 0.5011, 0.2485], ["O", "4a", 0.0772, 0.8011, 0.8051], ["O", "4a", 0.1502, 0.6658, 0.4064], ["O", "4a", 0.1537, 0.2976, 0.6925], ["O", "4a", 0.1811, 0.34, 0.0942]], "relaxed_in": "r²SCAN", "starting_structure": "a measured one from the Crystallography Open Database"}, "ground_state": {"method": "r²SCAN", "program": "dft", "energy_above_hull_meV_per_atom": 0, "magnetic_order": "none"}, "run_times": {"this_property": ["r²SCAN single point with band energies, 6 runs (24 atoms, 32 k-points): from 11 s (bands at 26 k-points) to 49 s (bands at 320 k-points) on 16 vCPUs (AMD EPYC), summing to 3.0 min.", "BoltzTraP2, band interpolation and Boltzmann transport (24 atoms, 4 bands, 299 irreducible k-points): 11 s on 4 vCPUs (AMD EPYC).", "Together these used 49 vCPU-minutes."]}}